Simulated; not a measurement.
{"formula": "CaPO3", "space_group": "P2_1/c", "property": "dielectric response", "method": {"name": "r²SCAN perturbation theory, at 0 K", "program": "dft", "known_error": "In our tests against measurements, in r²SCAN, electronic permittivities of main-group and closed-shell compounds were typically 4% too high (65 crystals), and static ones under 20 were 4% off (85, mostly measured at room temperature)."}, "notes": ["The indices and the reflectance, at normal incidence, hold well below the gap and above the vibrations, and the polarisability is by Clausius and Mossotti's relation. A single permittivity is a mean over directions, and the single index and the reflectance follow from the mean electronic permittivity. The principal indices are listed lowest first, and the birefringence is their spread.", "Tensors have x along a and y in the plane of a and b, and a Born tensor is that of the atom at its site's listed position, with a row for each direction of the field. An element's sites are numbered in the structure's order.", "The listed frequencies are harmonic, at Γ and transverse, with each degenerate set given once. Stability away from Γ wasn't calculated.", "The remaining notes are on the crystal's structure and ground state.", "The gap in r²SCAN is typically 20 to 30% too narrow, by our tests."], "values": {"static_permittivity": 5.84, "electronic_permittivity": 2.56, "ionic_permittivity": 3.28, "refractive_index": 1.6, "principal_refractive_indices": [1.551, 1.603, 1.642], "birefringence": 0.091, "reflectance_below_the_gap": 0.053, "electronic_polarisability_Å3_per_formula_unit": 6.27, "static_permittivity_tensor": [[6.54, 0, 0.33], [0, 4.88, 0], [0.33, 0, 6.1]], "electronic_permittivity_tensor": [[2.66, 0, 0.06], [0, 2.41, 0], [0.06, 0, 2.61]], "born_charges_e": [{"site": "Ca", "mean": 2.38, "tensor": [[2.57, -0.05, 0.01], [-0.18, 2.17, 0.06], [-0.01, 0.16, 2.39]]}, {"site": "P", "mean": 2.58, "tensor": [[2.78, 0.2, -0.13], [0.37, 2.35, 0.11], [-0.15, 0.03, 2.62]]}, {"site": "O1", "mean": -1.6, "tensor": [[-2.14, 0.24, 0.2], [0.25, -1.1, -0.08], [0.17, 0.03, -1.56]]}, {"site": "O2", "mean": -1.69, "tensor": [[-1.55, 0.13, -0.39], [0.11, -1.72, 0.77], [-0.33, 0.78, -1.78]]}, {"site": "O3", "mean": -1.67, "tensor": [[-1.65, -0.18, 0.32], [-0.25, -1.69, 0.74], [0.31, 0.75, -1.67]]}], "infrared_active_frequencies_cm-1": [99, 115, 130, 155, 170, 175, 209, 217, 229, 244, 258, 266, 277, 315, 339, 445, 446, 492, 501, 544, 587, 920, 929, 1057, 1058, 1088, 1124], "permittivity_that_each_adds": [0.05, 0.04, 0.0, 0.08, 0.02, 0.06, 0.34, 0.27, 0.31, 0.01, 0.52, 0.68, 0.02, 0.08, 0.07, 0.04, 0.02, 0.01, 0.05, 0.24, 0.06, 0.05, 0.01, 0.03, 0.1, 0.13, 0.0], "other_optical_frequencies_cm-1": [63, 113, 142, 156, 166, 187, 197, 202, 233, 245, 260, 271, 287, 323, 336, 338, 380, 411, 491, 495, 528, 538, 689, 691, 1020, 1023, 1047, 1056, 1086, 1103], "highest_polar_longitudinal_frequency_cm-1": 1172}, "structure": {"cell": {"a": 5.927, "b": 5.381, "c": 10.55, "beta": 114.09}, "sites": [["Ca", "4e", 0.2104, 0.0534, 0.1851], ["P", "4e", 0.3378, 0.5775, 0.417], ["O", "4e", 0.1836, 0.6944, 0.4877], ["O", "4e", 0.1801, 0.1284, 0.8204], ["O", "4e", 0.443, 0.7523, 0.3398]], "relaxed_in": "r²SCAN", "starting_structure": "a calculated one from the Alexandria database"}, "ground_state": {"method": "r²SCAN", "program": "dft", "energy_above_hull_meV_per_atom": 107, "magnetic_order": "none"}, "notes_on_the_results": {"notes": ["Of the 3.28 that the ions add to the mean permittivity, 0.68 comes from the vibration at 266 cm⁻¹ (kinetic energy 63% Ca, 26% O and 11% P), 0.52 from that at 258 cm⁻¹ (64% O and 32% Ca) and 0.34 from that at 209 cm⁻¹ (53% Ca and 42% O). The polar vibrations' mean frequency, weighted by what each adds and taken over inverse squares, is 261 cm⁻¹. That leaves out those under 155 cm⁻¹, which together add only 0.09.", "The lowest optical vibration's kinetic energy is 61% O, 27% Ca and 13% P, and the highest one's 56% O and 44% P.", "The structure's symmetry forbids piezoelectricity."]}, "run_times": {"this_property": ["r²SCAN DFPT Γ-point phonons, permittivity and Born charges with their ground state (20 atoms, 36 k-points, further k-points of its own for the field's response): 28 s on 16 vCPUs (Intel Xeon)."]}}